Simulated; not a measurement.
{"formula": "Hf4Co3Ru", "space_group": "I4/mmm", "property": "Mössbauer parameters", "of": {"nucleus": "99Ru"}, "method": {"name": "r²SCAN", "program": "dft", "known_error": "In our tests its isomer shifts missed 11 measured ones by 0.06 mm/s on average, of a range of 1.9."}, "notes": ["The parameters are for atoms at rest. Velocities are for the γ ray of 89.4 keV. The coupling is eQVzz, for the excited level's tabulated quadrupole moment Q of +231 mb (Stone, IAEA, INDC(NDS)-0833, 2021).", "The hyperfine field rests on the calculated magnetic order, leaves out its orbital and dipolar parts, which can be as large, and isn't given as a value. In our tests on two oxides, with parallel spins, it was 0.9 and 2.9 times the measured one.", "The isomer shift is against Ru metal, from the density at the nucleus by a straight line that is fitted to the measured shifts of 11 sites. Four of those are complex ions, which we calculated in salts of our own choice. We haven't compared this nucleus's calculated couplings with measured ones.", "Spin–orbit coupling is left out, which can move the gradients at and beside Hf. In our tests it moved some heavy elements' by next to nothing, and Bi's in Bi₂Se₃ by over half.", "The gradients are those of the magnetic state, whose order, uneven filling of the orbitals or slight distortion can give a site a gradient or an asymmetry that the structure's symmetry forbids.", "The remaining notes are on the crystal's structure and ground state.", "r²SCAN puts the magnetic metals Cr, Fe and Co too low in energy beside many of their compounds, so one that has been made can seem unstable, most of all where that element is among its competing phases.", "r²SCAN can give a metal moments that are too large, or that the real one lacks, and can choose the wrong order."], "values": {"sites": {"Ru": {"isomer_shift_mm_per_s": 0.19, "quadrupole_coupling_mm_per_s": -0.06, "Vzz_1e21_V_per_m2": -0.79, "asymmetry": 0, "Vzz_axis": "along c", "contact_hyperfine_field_T": null}}}, "structure": {"cell": {"a": 4.508, "c": 12.757}, "sites": [["Hf", "8g", 0, 0.5, 0.1262], ["Co", "2a", 0, 0, 0], ["Co", "4e", 0, 0, 0.2491], ["Ru", "2b", 0, 0, 0.5]], "relaxed_in": "r²SCAN", "starting_structure": "a calculated one from the Alexandria database"}, "ground_state": {"method": "r²SCAN", "program": "dft", "energy_above_hull_meV_per_atom": 21, "magnetic_order": "ferromagnetic"}, "notes_on_the_results": {"notes": ["At Ru the calculation gives a contact hyperfine field of +33.7 T, counted as positive along the crystal's net spin moment.", "By Löwdin's projections, Ru's d orbitals hold 7.42 electrons, and dxy + dx²−y² − (dxz + dyz)/2 − dz² is −0.01, with z along the axis of Vzz. These counts move charge from anions to cations, so they compare only between sites with like neighbours, and to about 0.03 electron. A positive imbalance makes Vzz more positive, but uneven p orbitals, which aren't counted, often outweigh it."]}, "run_times": {"this_property": ["r²SCAN single point with electric field gradients, 2 runs (8 atoms, spin-polarised): 33 s (1,600 k-points) and 43 s (3,087 k-points) on 16 vCPUs (AMD EPYC).", "r²SCAN single point (8 atoms, 800 k-points, spin-polarised): 2.4 min on 4 vCPUs (Intel Xeon).", "Together these used 30 vCPU-minutes."]}}